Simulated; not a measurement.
{"formula": "Ag2Zr(PO4)2", "space_group": "P-3", "property": "elastic stiffness", "method": {"name": "r²SCAN, from the stresses under strains of about 1% with the atoms relaxed, at 0 K", "program": "dft", "known_error": "In our tests of r²SCAN on semiconductors and insulators without moments, the bulk modulus was typically 6% from the measured one (167 crystals), and the shear modulus 4%, mostly too high (57)."}, "notes": ["The constants are the independent ones, in Voigt's notation, with x along a and y in the plane of a and b.", "The first three moduli are a polycrystal's, as Hill's means of Reuss's and Voigt's bounds, and they give the sound speeds and the Debye temperature. The hydrostatic bulk modulus is a single crystal's, in the limit of zero pressure. The minimum conductivity is Cahill's estimate of what vibrations alone would carry in the same solid fully disordered, at high temperature, and isn't the crystal's.", "An elastically stable crystal can still have unstable vibrations.", "The remaining notes are on the crystal's structure and ground state.", "r²SCAN puts Cu's and Ag's filled d levels too high, so such a compound's gap is typically 0.8 to 1.5 eV too narrow, and can close."], "caution": "Some of these results are doubtful; see the notes after them.", "structure": {"cell": {"a": 5.044, "c": 8.418}, "sites": [["Ag", "2d", "1/3", "2/3", 0.3471], ["Zr", "1a", 0, 0, 0], ["P", "2d", "1/3", "2/3", 0.7886], ["O", "2d", "1/3", "2/3", 0.6105], ["O", "6g", 0.0654, 0.3631, 0.8544]], "relaxed_in": "r²SCAN", "starting_structure": "a calculated one, made by putting other elements into a structure from the Materials Project or the Crystallography Open Database and relaxing it with the learned potential PET-OMat"}, "values": {"bulk_modulus_GPa": 72.1, "shear_modulus_GPa": 17.7, "young_modulus_GPa": 49.0, "poisson_ratio": 0.39, "elastically_stable": true, "elastic_constants_GPa": {"C11": 104, "C12": 32.3, "C13": 69.1, "C33": 136, "C44": 8.0, "C14": 3.0, "C15": 2.4}, "density_g_per_cm3": 4.45, "hydrostatic_bulk_modulus_GPa": 68.0, "bulk_modulus_bounds_GPa": [68.0, 76.1], "shear_modulus_bounds_GPa": [13.4, 21.9], "universal_anisotropy_index": 3.3, "bulk_over_shear_modulus": 4.08, "young_moduli_along_x_y_z_GPa": [67.0, 67.0, 66.1], "linear_compressibilities_along_x_y_z_per_TPa": [7.45, 7.45, -0.22], "longitudinal_sound_speed_km_per_s": 4.64, "transverse_sound_speed_km_per_s": 1.99, "mean_sound_speed_km_per_s": 2.25, "debye_temperature_K": 276, "minimum_lattice_thermal_conductivity_W_per_m_K": 0.82}, "ground_state": {"method": "r²SCAN", "program": "dft", "energy_above_hull_meV_per_atom": 51, "magnetic_order": "none"}, "notes_on_the_results": {"notes": ["The crystal is so anisotropic that its polycrystal's shear modulus, and what follows from that, is only a rough guide."]}, "run_times": {"this_property": ["r²SCAN relaxation in a fixed cell for the elastic constants, 5 runs (13 atoms, 150 k-points): from 5 s (1 step) to 22 s (6 steps) on 16 vCPUs (AMD EPYC), summing to 86 s."]}}